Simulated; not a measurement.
{"formula": "KBr", "space_group": "Fm-3m", "property": "sound speeds, the Debye temperature, and rough estimates of the thermal conductivity", "method": {"name": "Christoffel's equation for sound, starting from the crystal as relaxed in revTPSS", "program": "VASP 6.6.1", "run_in": "revTPSS", "by_quantity": ["Debye temperature, longitudinal speed of sound, transverse speed of sound: revTPSS, from the elastic constants"], "in_general": "The elastic constants, from strained cells in the ground state's own method, give the speeds and the Debye temperature. Cahill's model gives the conductivity of a glass, and Slack's formula a rough one for the crystal, with no scattering calculated and the anharmonicity guessed from Poisson's ratio. In our test on 51 measured crystals, with r²SCAN's elastic constants, Slack's was typically off by a factor of 2.6, either way. The ground state's own program gives the stresses. Our own scripts fit the elastic constants to them, and apply the published formulas."}, "structure": {"cell": {"a": 6.681}, "sites": [["K", "4a", 0, 0, 0], ["Br", "4b", 0.5, 0.5, 0.5]], "relaxed_in": "revTPSS", "starting_structure": "a measured one from the Crystallography Open Database"}, "values": {"longitudinal_sound_speed_of_a_polycrystal_in_km/s": 2.95, "shear_sound_speed_of_a_polycrystal_in_km/s": 1.68, "Debye_mean_of_the_sound_speeds_in_km/s": 1.83, "highest_sound_speed_in_any_direction_in_km/s": 3.39, "lowest_sound_speed_in_any_direction_in_km/s": 1.38, "acoustic_impedance_of_a_polycrystal_in_MRayl": 7.8, "Debye_temperature_from_the_elastic_constants_in_K": 163, "least_lattice_thermal_conductivity_at_300_K_by_Cahill's_model_in_W/(m_K)": 0.31, "lattice_thermal_conductivity_at_300_K_by_Slack's_formula_in_W/(m_K)": 2.4}, "notes_on_the_results": {"notes": ["Sound, from the elastic constants by VASP's revTPSS: in a polycrystal 2.95 km/s lengthwise and 1.68 in shear, from a bulk modulus of 13.1 GPa, a shear modulus of 7.5 GPa and a density of 2.65 g/cm³. Its acoustic impedance is 7.8 MRayl.", "The three waves' speeds in km/s are 3.39, 1.38 and 1.38 along a. Over all directions they range from 1.38 to 3.39.", "Debye temperature: 163 K, from a mean speed of 1.83 km/s, which is over the single crystal's directions and weights the slowest waves most.", "Cahill's model gives 0.31 W/(m K) at 300 K for the conductivity that its lattice would have as a glass, which is roughly the least that it could have.", "Slack's formula gives 2.4 W/(m K) at 300 K, for 2 atoms in the primitive cell and a Grüneisen parameter of 1.55, which is only guessed from Poisson's ratio, 0.26. No scattering of phonons was calculated."]}, "run_times": {"this_calculation": ["The learned potential PET-OMat, finite-difference Hessian to precondition DFT's relaxation, 2 runs (2 atoms): 1 s each on 4 vCPUs (AMD EPYC).", "VASP, revTPSS relaxation in a fixed cell for the elastic constants, 2 runs (2 atoms, 6×6×6 k-mesh, 1 step): 24 to 27 s each on 4 vCPUs (Intel Xeon).", "Together these used 3.5 vCPU-minutes."]}}